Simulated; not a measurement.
{"formula": "MnGeF6", "space_group": "R-3", "property": "altermagnetism and spin splitting", "method": {"name": "r²SCAN+U (U = 1.7 eV on Mn)", "program": "dft", "known_error": "Its classing of a given order agreed with a second analysis for all 137 antiferromagnets in our tests, so it is as sure as the calculated order and structure."}, "notes": ["These values belong to the calculated collinear order, which may well not be the real one, and another order would have others.", "The remaining notes are on the crystal's structure and ground state.", "In our tests on five chlorides and bromides, the gap in r²SCAN with a U was up to 1.5 eV too narrow. We have tested no fluoride, whose gap may be several eV too narrow.", "r²SCAN+U can choose the wrong magnetic order, or give one to a crystal that really has none."], "values": {"is_altermagnet": false, "largest_spin_moment_within_a_sphere_μB": 4.29}, "structure": {"cell": {"a": 5.083, "c": 13.656}, "sites": [["Mn", "3a", 0, 0, 0], ["Ge", "3b", 0, 0, 0.5], ["F", "18f", 0.0312, 0.3927, 0.243]], "relaxed_in": "r²SCAN+U (U = 1.7 eV on Mn)", "starting_structure": "a calculated one from the Alexandria database"}, "ground_state": {"method": "r²SCAN+U", "program": "dft", "energy_above_hull_meV_per_atom": 0, "magnetic_order": "antiferromagnetic"}, "notes_on_the_results": {"notes": ["In the calculated order, spins are opposed in 2/3 of the Mn–Mn pairs at 5.08 Å and in 2/3 at 5.42 Å. The real crystal's pattern can be another.", "It isn't an altermagnet, since a translation takes one spin's atoms to the other's, which makes the two spins' bands the same at every k-point. None of the orders that were searched is one."]}}